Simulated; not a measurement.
{"formula": "Mn2CoSn", "space_group": "Imm2", "property": "phonon spectrum", "method": {"name": "harmonic phonons by finite displacements in r²SCAN", "program": "The DFT code for the forces and phonopy 4.13 for the interpolation, with our own scripts for the force constants and sums", "known_error": "In our tests on crystals that r²SCAN makes magnetic metals, the highest optical frequency at Γ, without any longitudinal shift, was typically 4% from the measured one and at worst 19% (12 crystals), but it gave a stable ferromagnet (hcp Co) a large imaginary mode in two programs."}, "notes": ["The force constants are from frozen waves at 12 distinct wavevectors, on a superlattice that is at least 10 Å across.", "The electrons are smeared by 0.15 eV, which weakens any anomaly that comes from the Fermi surface.", "The sums over the modes are given whether or not the crystal survives to each temperature, and leave out anharmonicity, thermal expansion, the electrons' part and the spins' part.", "The k-points can move a metal's low modes far: in our tests a denser mesh raised one by half in one metal, and made a large imaginary one real in another.", "An instability that the Fermi surface causes between the calculated wavevectors could be missed, as could a weak one to a uniform strain.", "The Debye temperature is that of a Debye spectrum with the same mean frequency, and can lie far from the usual one, which rests on the sound waves.", "The dispersion's lines are in the reciprocal axes of the conventional cell, and run from Γ up to the wave that doubles the primitive cell. A point with * is interpolated, which is least sure for the lowest branches, and can make a real mode imaginary.", "Wavevectors q are in the reciprocal axes of the conventional cell.", "The values leave out spin–orbit coupling.", "The remaining notes are on the crystal's structure and ground state.", "r²SCAN puts the magnetic metals Cr, Fe and Co too low in energy beside many of their compounds, so one that has been made can seem unstable, most of all where that element is among its competing phases. r²SCAN puts grey tin, the reference for Sn, about 0.1 eV per atom too far below white tin, the metal (against the real difference in Mehl et al., arXiv:2010.07168). So a metal's formation energy can be about 0.1 eV too high for each Sn atom, as our fit to measured intermetallics also finds, with a wide scatter. That changes its energy above the hull only where elemental Sn is a competing phase.", "r²SCAN can give a metal moments that are too large, or that the real one lacks, and can choose the wrong order.", "r²SCAN's large moments on Mn made several metals' volumes over 5% too large in our tests."], "caution": "The crystal's structure or ground state is in some doubt; see the notes after the results.", "structure": {"cell": {"a": 3.53, "b": 4.175, "c": 8.188}, "sites": [["Mn", "2a", 0, 0, 0], ["Mn", "2b", 0, 0.5, 0.2531], ["Co", "2a", 0, 0, 0.515], ["Sn", "2b", 0, 0.5, 0.7606]], "relaxed_in": "r²SCAN", "starting_structure": "a calculated one from the Materials Project"}, "values": {"has_imaginary_modes": false, "highest_frequency_cm-1": 266, "optical_frequencies_at_gamma_cm-1": [141, 144, 152, 178, 182, 196, 223, 244, 254], "frequencies_at_zone_boundary_cm-1": {"q = (1/2, 1/2, 0)": [51, 78, 104, 121, 140, 155, 172, 173, 194, 209, 246, 266], "q = (1/2, 0, 1/2)": [79, 111, 128, 137, 154, 158, 173, 177, 198, 209, 212, 229], "q = (0, 0, 1)": [80, 105, 106, 111, 125, 150, 158, 177, 178, 216, 232, 257], "q = (0, 1/2, 1/2)": [91, 116, 121, 138, 140, 154, 178, 181, 192, 205, 212, 233]}, "dispersion_cm-1": {"(ζ, 0, 0)": {"ζ = 0": [0, 0, 0, 141, 144, 152, 178, 182, 196, 223, 244, 254], "ζ = 1/4*": [70, 78, 88, 112, 151, 151, 179, 187, 192, 220, 236, 241], "ζ = 1/2": [61, 129, 129, 138, 149, 154, 177, 179, 194, 205, 209, 234], "ζ = 3/4*": [83, 108, 109, 123, 134, 152, 177, 182, 187, 217, 229, 240], "ζ = 1": [80, 105, 106, 111, 125, 150, 158, 177, 178, 216, 232, 257]}, "(0, ζ, 0)": {"ζ = 0": [0, 0, 0, 141, 144, 152, 178, 182, 196, 223, 244, 254], "ζ = 1/4*": [45, 67, 88, 136, 149, 154, 178, 185, 190, 213, 233, 247], "ζ = 1/2": [81, 115, 127, 140, 149, 152, 171, 183, 189, 205, 215, 232], "ζ = 3/4*": [97, 104, 119, 121, 132, 153, 159, 181, 183, 220, 222, 239], "ζ = 1": [80, 105, 106, 111, 125, 150, 158, 177, 178, 216, 232, 257]}, "(0, 0, ζ)": {"ζ = 0": [0, 0, 0, 141, 144, 152, 178, 182, 196, 223, 244, 254], "ζ = 1/4*": [24, 31, 45, 138, 138, 149, 177, 182, 198, 225, 241, 255], "ζ = 1/2": [47, 61, 88, 127, 129, 143, 171, 181, 198, 229, 231, 256], "ζ = 3/4*": [68, 89, 114, 116, 129, 134, 163, 179, 190, 220, 231, 257], "ζ = 1": [80, 105, 106, 111, 125, 150, 158, 177, 178, 216, 232, 257]}}, "density_of_states": {"bin_width_cm-1": 20, "percent_of_modes": [0, 1, 2, 6, 7, 9, 13, 13, 11, 14, 9, 9, 7, 1]}, "mean_frequency_cm-1": 161, "mean_frequency_by_element_cm-1": {"Mn": 177, "Co": 151, "Sn": 137}, "debye_temperature_of_the_mean_frequency_K": 308, "widest_gap_cm-1": 0, "zero_point_energy_meV_per_atom": 29.9, "vibrational_free_energy_meV_per_atom": {"50 K": 29, "100 K": 26, "200 K": 7, "298 K": -23, "600 K": -158, "1000 K": -396}, "vibrational_entropy_J_per_K_mol_atoms": {"50 K": 2.9, "100 K": 10.9, "200 K": 24.5, "298 K": 33.7, "600 K": 50.6, "1000 K": 63.3}, "isochoric_heat_capacity_J_per_K_mol_atoms": {"50 K": 6.8, "100 K": 16.2, "200 K": 22.1, "298 K": 23.6, "600 K": 24.6, "1000 K": 24.8}, "isochoric_specific_heat_at_298_K_J_per_g_K": 0.329, "mean_on_site_force_constant_N_per_m": {"Mn": 111, "Co": 84, "Sn": 154}, "rms_displacement_along_one_axis_at_298_K_Å": {"Mn": 0.087, "Co": 0.089, "Sn": 0.08}, "rms_displacement_along_one_axis_at_0_K_Å": {"Mn": 0.045, "Co": 0.046, "Sn": 0.036}, "rms_displacement_by_axis_at_298_K_Å": {"Mn": {"a": 0.094, "b": 0.081, "c": 0.086}, "Co": {"a": 0.1, "b": 0.086, "c": 0.081}, "Sn": {"a": 0.075, "b": 0.075, "c": 0.088}}}, "ground_state": {"method": "r²SCAN", "program": "dft", "energy_above_hull_meV_per_atom": 142, "magnetic_order": "antiferromagnetic"}, "notes_on_the_results": {"notes": ["The zone's boundary is listed only where a wave doubles the cell. The softest mode there has 46% of its kinetic energy on Mn, 44% on Sn and 10% on Co. Mn moves furthest.", "The spectrum has no gap wider than 6 cm⁻¹.", "The forces are those of its calculated antiferromagnetic order at 0 K.", "The remaining notes are on the crystal's structure and ground state.", "The crystal's relaxation began in space group F-43m with 4 atoms in the primitive cell, and didn't keep that symmetry.", "Against the structure on which the magnetic orders were first compared, the lowest one's relaxation strains the crystal by up to 26.4% and shifts atoms by up to 0.05 Å."]}, "run_times": {"this_property": ["r²SCAN single point, 50 runs (spin-polarised): from 26 s (8 atoms, 1,152 k-points) to 4.7 min (16 atoms, 576 k-points) on 16 vCPUs, summing to 2.1 h.", "r²SCAN single point, 25 runs (32 atoms, 288 k-points, spin-polarised): 2.6 to 10 min each on 32 vCPUs (AMD EPYC), summing to 86 min.", "phonopy, phonon spectrum and thermal properties from given force constants (4 atoms): 2 s on 4 vCPUs (Intel Xeon).", "phonopy, phonon density of states from given force constants (4 atoms): 2 s on 4 vCPUs (Intel Xeon).", "phonopy, phonon dispersion from given force constants (4 atoms): 1 s on 4 vCPUs (Intel Xeon).", "Together these used 80 vCPU-hours."]}}